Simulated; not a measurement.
{"formula": "ScAu2Al2", "space_group": "P4/nmm", "property": "orbital make-up of the electronic states", "method": {"name": "r²SCAN, with Löwdin's projections of the states", "program": "our DFT code", "known_error": "In our tests on 61 crystals, our DFT code and VASP agreed within 0.05 eV on a centre and 1 point on a share nine times in ten, but another choice of orbitals often changes a share by 10 to 60% of itself, and typically moves a centre by 0.1 eV, or by 0.3 for an early metal's d and 0.7 for a metal's p."}, "notes": ["Our DFT code projects the states on free atoms' orbitals, made orthogonal by Löwdin's method, and our own script averages over energy, so counts and shares are approximate.", "A shell's centre is the mean energy of the middle 80% of its filled states, over all its element's atoms, and its marks are the means around their 10% and 90% points. Its count includes its share of the bonds, so a formally empty shell has one too.", "Energies are from the Fermi level, and states are counted down to −12 eV, or −17 for Sc 3d and Al 3p. A shell may have gaps between its marks, so its centre is a mean and needn't be a level. Weight in a distant band can pull a mark far out, and the centre too.", "Densities of states are of both spins, and are converged to about 5%, except beside narrow peaks and in dips. Those at the Fermi level are averaged over about 0.1 eV, so beside a steep edge they take in its tail.", "The rest of the states lies in shells that aren't named, such as most elements' outer s, or in no orbital, as between the atoms. Most metals' empty p shells aren't projected on, so their neighbours' counts and shares take in part of that weight.", "The d shell of Sc is wide enough to take in part of the neighbours' states, so its weight in the filled states and at the Fermi level can be too high.", "These states are calculated without spin–orbit coupling, which would split Au 5d."], "structure": {"origin_choice": 2, "cell": {"a": 4.179, "c": 10.615}, "sites": [["Sc", "2c", 0.25, 0.25, 0.2498], ["Au", "2a", 0.75, 0.25, 0], ["Au", "2c", 0.25, 0.25, 0.6372], ["Al", "2b", 0.75, 0.25, 0.5], ["Al", "2c", 0.25, 0.25, 0.864]], "relaxed_in": "r²SCAN", "starting_structure": "a calculated one from the Alexandria database"}, "values": {"filled_shells": {"Sc 3d": {"electrons_per_atom": 1.8, "centre_eV": -1.59, "lower_mark_eV": -5.9, "upper_mark_eV": -0.2}, "Au 5d": {"electrons_per_atom": 9.6, "centre_eV": -5.75, "lower_mark_eV": -7.0, "upper_mark_eV": -4.2}, "Al 3p": {"electrons_per_atom": 2.5, "centre_eV": -3.56, "lower_mark_eV": -7.6, "upper_mark_eV": -0.6}}, "states_at_the_fermi_level_per_eV_per_atom": 0.46, "mean_states_per_eV_per_atom_in_ranges_from_the_fermi_level": {"−1.5 to 0 eV": 0.48, "−0.3 to 0 eV": 0.47, "0 to 0.3 eV": 0.47, "0 to 1.5 eV": 0.41}, "shares_at_the_fermi_level_percent": {"Sc 3d": 46, "Al 3p": 31, "Au 5d": 8, "the rest": 15}, "states_at_the_fermi_level_per_eV_per_atom_of_its_element": {"Sc 3d": 1.06, "Au 5d": 0.095, "Al 3p": 0.36}}, "ground_state": {"method": "r²SCAN", "program": "our DFT code", "energy_above_hull_meV_per_atom": 82, "magnetic_order": "none"}, "notes_on_the_results": {"notes": ["Within 1.5 eV of the Fermi level the density of states, per eV and atom and averaged over about 0.1 eV, is highest (0.54) at −1.00 eV. It stays above half of that from −2.38 to +1.38 eV, which reaches beyond those 1.5 eV. Within 1.5 eV of the Fermi level it is lowest (0.26) at +1.40 eV."]}, "run_times": {"this_property": ["Our DFT code, r²SCAN single point with density of states (10 atoms, 324 k-points, 1,792-point k-mesh for the density of states): 18 s on 16 vCPUs (Intel Xeon)."]}}